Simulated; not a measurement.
{"formula": "ScIn(BO3)2", "space_group": "R-3", "property": "point defect", "of": {"defect": "V on Sc's site"}, "method": {"name": "HSE06 supercell at one k-point, with the atoms held where r²SCAN left them after a search in PBEsol, and corrected for its size", "program": "VASP 6.6.1, with our DFT code for the band gap and the permittivities, and pydefect 0.10.1 for the correction", "known_error": "Twelve levels of V to Ni in five semiconductors, none an oxide or halide, lay 0.2 eV too near the valence band on average and up to 0.75."}, "notes": ["Charges from +2 to −4 were calculated, in a supercell of 80 atoms whose images lie 9.6 Å apart. There, at one mean-value k-point, away from Γ, VASP relaxed 40 defect structures with PBEsol, and then, with r²SCAN, the best at each charge that the defect held. A relaxation stops, often at its first step in the second functional, once it is predicted to gain under 4 meV more in the first or 8 meV in the second, and that gain is counted. One that runs out of steps may have up to 50 meV left. The size correction (after Kumagai and Oba) uses a static permittivity of 10.4 to 10.9 by axis.", "Only the nearest neighbours are listed, so longer bonds may be left out.", "The remaining notes are on the crystal's structure and ground state.", "The gap in r²SCAN is typically 20 to 30% too narrow, by our tests."], "caution": "Some of these results are doubtful; see the notes after them.", "values": {"host_band_gap_eV": 5.97, "stable_charges": null, "transition_levels": [{"charges": "+2/+1", "above_valence_band_eV": 0.45, "below_conduction_band_eV": 5.53}, {"charges": "+1/0", "above_valence_band_eV": 1.69, "below_conduction_band_eV": 4.29}, {"charges": "0/-1", "above_valence_band_eV": 4.32, "below_conduction_band_eV": 1.66}, {"charges": "-1/-3", "above_valence_band_eV": null, "below_conduction_band_eV": null}]}, "structure": {"cell": {"a": 4.804, "c": 15.387}, "sites": [["Sc", "3a", 0, 0, 0], ["In", "3b", 0, 0, 0.5], ["B", "6c", 0, 0, 0.2503], ["O", "18f", 0.0084, 0.2907, 0.7493]], "relaxed_in": "r²SCAN", "starting_structure": "a calculated one, made by putting other elements into a structure from the Materials Project or the Crystallography Open Database and relaxing it with the learned potential PET-OMat"}, "ground_state": {"method": "r²SCAN", "program": "our DFT code", "energy_above_hull_meV_per_atom": 0, "magnetic_order": "none"}, "notes_on_the_results": {"notes": ["VASP then ran HSE06 on seven of the defect's structures and on the perfect cell, with the atoms held. Those are the states that were stable in r²SCAN or might become so, with any other spin that lay lowest in PBEsol but that neither of the two could hold, and the hybrid hasn't tested any other charge. The valence-band top is the perfect cell's highest level, moved by r²SCAN's step from its k-point to the true top, and the gap of 6.0 eV is HSE06's by our DFT code.", "The study in r²SCAN has these doubts. At a charge of −3, but for the move of the conduction-band bottom to HSE06's, electrons are bound hardly more deeply than in the perfect crystal, if at all, and may lie on the host. So that charge isn't counted. Whether a charge more negative than −1 is stable isn't known, since that turns on an energy that this method can't give. The hybrid ran only on its structures, so a level beside a charge of −3 isn't settled here either.", "As the Fermi level rises through the gap, the defect's charge seems to go from +2 to +1, then 0, then −1, then −3. (+2/+1) lies 0.45 eV above the valence-band top and 5.53 eV below the conduction-band bottom. (+1/0) lies 1.69 eV above the valence-band top and 4.29 eV below the conduction-band bottom. (0/−1) lies 4.32 eV above the valence-band top and 1.66 eV below the conduction-band bottom. (−1/−3) isn't settled, and came out 5.96 eV above the valence-band top and 0.02 eV below the conduction-band bottom. It takes more than one electron at once (negative U), and there the charge −2 lies 0.22 eV higher.", "Counting from the valence-band top, the study from r²SCAN's energies, in the same gap, has (+2/+1) at 1.18 eV; (+1/0) at 2.19 eV; (0/−1) at 4.41 eV; (−1/−3) at 5.95 eV. Not all of that study's levels are settled.", "At a charge of +2, it has 6 O at 1.92 Å, where Sc had 6 O at 2.12 Å. At a charge of +1, with one unpaired electron and 91% of the atoms' spin on one V, it has 6 O at 1.95 to 2.01 Å, where Sc had 6 O at 2.12 Å. At a charge of 0, with two unpaired electrons and 97% of the atoms' spin on one V, it has 6 O at 2.05 Å, where Sc had 6 O at 2.12 Å. At a charge of −1, with three unpaired electrons and 98% of the atoms' spin on one V, it has 6 O at 2.15 Å, where Sc had 6 O at 2.12 Å. At a charge of −3, with three unpaired electrons and 97% of the atoms' spin on one V, it has 6 O at 2.01 to 2.18 Å, where Sc had 6 O at 2.12 Å.", "Where V has a partly filled d or f shell, its levels are less sure, since its structures and spins come from semilocal functionals, and a hybrid too can misplace such a shell. That near the conduction-band bottom, and at so high a charge, (−1/−3) may not lie in the gap at all, given the error of the correction for the cell's size.", "HSE06 often makes so wide a gap too narrow, by a few tenths of an eV or, in the widest, by over 2 eV, so levels may lie further from one edge or both than is given, and one just inside the true gap may be missed."]}, "run_times": {"this_property": ["Our DFT code, r²SCAN single point (10 atoms, 100 k-points): 7 s on 4 vCPUs (Intel Xeon Platinum 8488C).", "Our DFT code, HSE06 single point with band energies (10 atoms, 4×4×4 k-mesh, bands at 1 k-point): 16 s on 16 vCPUs (AMD EPYC).", "Our DFT code, r²SCAN single point with band energies (10 atoms, 196 k-points, bands at 4 k-points): 6 s on 4 vCPUs (Intel Xeon).", "Our DFT code, r²SCAN DFPT Γ-point phonons, permittivity and Born charges with their ground state (10 atoms, 100 k-points, further k-points of its own for the field's response): 15 s on 16 vCPUs (AMD EPYC).", "pydefect, finite-size charge corrections, 48 runs: 1 to 4 s each on 4 vCPUs, summing to 1.9 min.", "Its runs, timed or not, include those on the perfect crystal, and the semilocal search for the defect's structures."]}}